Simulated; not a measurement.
{"series": "Splitting the dimer of MMe2(OiPr), in the gas", "what_changes": "the central atom, M", "about": "These values are gathered from the members' own records, and the series may have further members that aren't given here. A pair of members is compared in the methods that have both. The methods disagree on it if two put it in opposite orders, each by more than any stated margin, and it's otherwise too close to tell if one is within that margin. Signs are counted likewise. A percentage is null where the mean size is within the margin. Agreement between methods doesn't show that they're right.", "quantities": [{"quantity": "the reaction's enthalpy at 298 K, in kJ/mol", "methods_and_checks": ["Single points, in Gaussian bases, on PBE0-D3(BJ) structures, with shared vibrational and spin–orbit terms. CCSD(T) is in a triple-zeta basis, with MP2's correction to quadruple zeta. A member may never have been made. The check that follows covers only the members that are marked as within it. On 20 measured enthalpies of splitting dimers (halides of Li, Na, K, Al, Ga, In, Sn and Fe, and Al2Me6), ωB97M-V is off by a mean of 5 kJ/mol (3.1%), and passes the marks that were set beforehand."], "members": [{"member": "BMe2(OiPr)", "note": "The lowest dimer found is a loose pair, with no bonded bridge.", "ωB97M-V": 19.2, "PBE0-D3(BJ)": 17.7, "r²SCAN-D4": 16.9, "ωB97M(2)": 16.3, "CCSD(T)": 18.4}, {"member": "AlMe2(OiPr)", "note": "The dimer is bridged by 2 OiPr.", "ωB97M-V": 254.4, "PBE0-D3(BJ)": 252.7, "r²SCAN-D4": 254.2, "ωB97M(2)": 247.8, "CCSD(T)": 255.3}, {"member": "GaMe2(OiPr)", "note": "The dimer is bridged by 2 OiPr.", "ωB97M-V": 195.3, "PBE0-D3(BJ)": 186.6, "r²SCAN-D4": 191.6, "ωB97M(2)": 193.5, "CCSD(T)": 199.0}, {"member": "InMe2(OiPr)", "note": "The dimer is bridged by 2 OiPr.", "ωB97M-V": 217.4, "PBE0-D3(BJ)": 203.9, "r²SCAN-D4": 210.9, "ωB97M(2)": 215.9, "CCSD(T)": 218.9}], "agreement": {"margin": 4.0, "all methods": {"on_each_member's_sign": {"agree": 4, "disagree": 0}, "on_each_pair's_order": {"agree": 6, "disagree": 0}}, "PBE0-D3(BJ) against ωB97M-V": {"on_each_member's_sign": {"agree": 4, "disagree": 0}, "on_each_pair's_order": {"agree": 6, "disagree": 0}, "mean_difference": -6.35, "mean_absolute_difference_as_percent_of_the_mean_size": 3.7, "mean_absolute_difference_in_changes_between_members_as_percent_of_their_mean_size": 5.9}, "r²SCAN-D4 against ωB97M-V": {"on_each_member's_sign": {"agree": 4, "disagree": 0}, "on_each_pair's_order": {"agree": 6, "disagree": 0}, "mean_difference": -3.18, "mean_absolute_difference_as_percent_of_the_mean_size": 1.9, "mean_absolute_difference_in_changes_between_members_as_percent_of_their_mean_size": 2.8}, "ωB97M(2) against ωB97M-V": {"on_each_member's_sign": {"agree": 4, "disagree": 0}, "on_each_pair's_order": {"agree": 6, "disagree": 0}, "mean_difference": -3.2, "mean_absolute_difference_as_percent_of_the_mean_size": 1.9, "mean_absolute_difference_in_changes_between_members_as_percent_of_their_mean_size": 2.3}, "CCSD(T) against ωB97M-V": {"on_each_member's_sign": {"agree": 4, "disagree": 0}, "on_each_pair's_order": {"agree": 6, "disagree": 0}, "mean_difference": 1.32, "mean_absolute_difference_as_percent_of_the_mean_size": 1.0, "mean_absolute_difference_in_changes_between_members_as_percent_of_their_mean_size": 1.9}}}]}